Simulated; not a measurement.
{"formula": "YSc3O6", "space_group": "P2_1/m", "property": "point defect", "of": {"defect": "interstitial Sc"}, "method": {"name": "HSE06 supercell at one k-point, with the atoms held where r²SCAN left them after a search in PBEsol, and corrected for its size", "program": "VASP 6.6.1, with our DFT code for the band gap and the permittivities, and pydefect 0.10.1 for the correction", "known_error": "This sort of defect wasn't checked systematically, but donors' levels deeper than 0.1 eV were 0.3 eV from measured ones on average, and anion vacancies' 0.5 eV."}, "notes": ["Charges from +3 to +1 were calculated, in a supercell of 80 atoms whose images lie 10.2 Å apart. There, at one mean-value k-point, away from Γ, VASP relaxed seven defect structures with PBEsol, and then, with r²SCAN, the best at each charge that the defect held. A relaxation stops, often at its first step in the second functional, once it is predicted to gain under 4 meV more in the first or 8 meV in the second, and that gain is counted. One that runs out of steps may have up to 50 meV left. The size correction (after Kumagai and Oba) uses a static permittivity of 18 to 22 by axis.", "Where Sc has a partly filled d or f shell, its levels are less sure, since its structures and spins are r²SCAN's, and a hybrid too can misplace such a shell.", "Only its likeliest places were calculated, so a lower one may have been missed. Only the nearest neighbours are listed, so longer bonds may be left out.", "The remaining notes are on the crystal's structure and ground state.", "The gap in r²SCAN is typically 20 to 30% too narrow, by our tests."], "caution": "Some of these results are doubtful; see the notes after them.", "values": {"host_band_gap_eV": 4.27, "stable_charges": null, "transition_levels": [{"charges": "+3/+2", "above_valence_band_eV": null, "below_conduction_band_eV": null}, {"charges": "+2/+1", "above_valence_band_eV": null, "below_conduction_band_eV": null}, {"charges": "+1/0", "above_valence_band_eV": null, "below_conduction_band_eV": null}]}, "structure": {"cell": {"a": 8.65, "b": 3.183, "c": 8.791, "beta": 108.04}, "sites": [["Y", "2e", 0.0567, 0.25, 0.1948], ["Sc", "2e", 0.1676, 0.25, 0.5907], ["Sc", "2e", 0.4519, 0.25, 0.3308], ["Sc", "2e", 0.677, 0.25, 0.0091], ["O", "2e", 0.1179, 0.25, 0.9559], ["O", "2e", 0.3975, 0.25, 0.5584], ["O", "2e", 0.465, 0.25, 0.102], ["O", "2e", 0.7219, 0.25, 0.7703], ["O", "2e", 0.7949, 0.25, 0.2573], ["O", "2e", 0.9243, 0.25, 0.5924]], "relaxed_in": "r²SCAN", "starting_structure": "a calculated one from the Alexandria database"}, "ground_state": {"method": "r²SCAN", "program": "our DFT code", "energy_above_hull_meV_per_atom": 42, "magnetic_order": "none"}, "notes_on_the_results": {"notes": ["VASP then ran HSE06 on three of the defect's structures and on the perfect cell, with the atoms held. Those are the states that were stable in r²SCAN or might become so, and the hybrid hasn't tested any other charge. The valence-band top is the perfect cell's highest level, moved by r²SCAN's step from its k-point to the true top, and the gap of 4.3 eV is HSE06's by our DFT code.", "As the Fermi level rises through the gap, the defect's charge seems to go from +3 to +2, then +1, then 0. (+3/+2) isn't settled: at a charge of +2, the study in r²SCAN, with self-interaction taken out, traps its electron, and the hybrid binds it less than that study does, and by under 0.6 eV if at all, on a structure from that study. (+2/+1) isn't settled: at a charge of +2, the study in r²SCAN, with self-interaction taken out, traps its electron, and the hybrid binds it less than that study does, and by under 0.6 eV if at all, on a structure from that study. (+1/0) isn't settled: at a charge of +1, a further electron may well be held like the one before it, but this method can't show by how much. It isn't known whether the defect can turn negative.", "Counting from the valence-band top, the study from r²SCAN's energies, in the same gap, has (+3/+2) at 3.31 eV; (+2/+1) not settled; (+1/0) not settled. That study's energy at a charge of +2 isn't plain r²SCAN's, whose self-interaction tends to spread a carrier. The trapped electron's energy is taken from its orbital, as calculated in the same structure without that carrier. Not all of that study's levels are settled.", "At a charge of +3, it has 6 O at 2.00 to 2.18 Å.", "With self-interaction taken out, the study in r²SCAN traps an electron 0.96 eV from the conduction-band bottom, at a charge of +2. Methods can differ by half an eV or more on such a carrier, even on one structure.", "These further numbers aren't settled. A state at a charge of +2 isn't counted, since a carrier is bound less than in r²SCAN with its self-interaction taken out. If it is counted, then by HSE06's own states, at +3 and +2, (+3/+2) lies 0.50 eV below the conduction-band bottom.", "HSE06 often makes so wide a gap too narrow, by a few tenths of an eV or, in the widest, by over 2 eV, so levels may lie further from one edge or both than is given, and one just inside the true gap may be missed."]}, "run_times": {"this_property": ["Our DFT code, r²SCAN single point (20 atoms, 48 k-points): 11 s on 4 vCPUs (Intel Xeon 6975P-C).", "Our DFT code, HSE06 single point (20 atoms, 30 k-points): 38 s on 16 vCPUs (Intel Xeon).", "Our DFT code, r²SCAN single point with band energies (20 atoms, 84 k-points, bands at 4 k-points): 5 s on 16 vCPUs (AMD EPYC).", "Our DFT code, r²SCAN DFPT Γ-point phonons, permittivity and Born charges with their ground state (20 atoms, 48 k-points, further k-points of its own for the field's response): 5 s on one H100 GPU.", "pydefect, finite-size charge corrections, 19 runs: 2 to 8 s each on 4 vCPUs, summing to 61 s.", "Its runs, timed or not, include those on the perfect crystal, and the semilocal search for the defect's structures."]}}